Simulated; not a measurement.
{"formula": "Bi3In5S12", "space_group": "C2/m", "property": "point defect", "of": {"defect": "interstitial H"}, "method": {"name": "r²SCAN supercell at one k-point, searched from several starting structures in PBEsol, corrected for its size, and set against HSE06's band edges", "program": "VASP 6.6.1, with our DFT code for the band edges and the permittivity, and pydefect 0.10.1 for the correction", "known_error": "Hydrogen's levels were 0.07 eV from measured ones on average in eight semiconductors; formation energies were 0.5 eV off for Schottky and Frenkel pairs, nearly all in halides, and a like calculation of neutral oxygen vacancies was 0.8 eV off."}, "notes": ["Charges from +1 to −3 were calculated, in a supercell of 120 atoms whose images lie 11.7 Å apart. There, at one mean-value k-point, away from Γ, VASP relaxed 17 defect structures with PBEsol, and then, with r²SCAN, the best at each charge that the defect held. A relaxation stops, often at its first step in the second functional, once it is predicted to gain under 4 meV more in the first or 8 meV in the second, and that gain is counted. One that runs out of steps may have up to 50 meV left. The size correction (after Kumagai and Oba) uses a static permittivity of 28 to 62 by axis.", "Only its likeliest places were calculated, so a lower one may have been missed. Only the nearest neighbours are listed, so longer bonds may be left out.", "The remaining notes are on the crystal's structure and ground state.", "With spin–orbit coupling a gap in r²SCAN is usually too narrow, so it needn't be nearer the real one than the gap without."], "caution": "Some of these results are doubtful; see the notes after them.", "structure": {"cell": {"a": 33.423, "b": 3.892, "c": 14.464, "beta": 90.36}, "sites": [["Bi", "4i", 0.1344, 0, 0.4855], ["Bi", "4i", 0.3228, 0, 0.7699], ["Bi", "4i", 0.447, 0, 0.2902], ["In", "2a", 0, 0, 0], ["In", "2c", 0, 0, 0.5], ["In", "4i", 0.0698, 0, 0.22], ["In", "4i", 0.2179, 0, 0.9161], ["In", "4i", 0.3264, 0, 0.2799], ["In", "4i", 0.4022, 0, 0.0059], ["S", "4i", 0.0057, 0, 0.3187], ["S", "4i", 0.0621, 0, 0.9013], ["S", "4i", 0.1144, 0, 0.6816], ["S", "4i", 0.1251, 0, 0.1028], ["S", "4i", 0.193, 0, 0.3482], ["S", "4i", 0.2217, 0, 0.7372], ["S", "4i", 0.2277, 0, 0.0902], ["S", "4i", 0.3185, 0, 0.4591], ["S", "4i", 0.3376, 0, 0.1016], ["S", "4i", 0.397, 0, 0.6897], ["S", "4i", 0.4472, 0, 0.4729], ["S", "4i", 0.4661, 0, 0.8947]], "relaxed_in": "r²SCAN", "starting_structure": "a calculated one from the Materials Project"}, "values": {"host_band_gap_eV": 2.09, "stable_charges": [1, 0], "further_charges_may_be_stable": true, "transition_levels": [{"charges": "+1/0", "above_valence_band_eV": null, "below_conduction_band_eV": null}], "formation_energy_with_fermi_level_at_valence_band_top_eV": {"+1": -0.71, "0": null, "-1": 3.55}, "formation_energy_with_fermi_level_in_mid_gap_eV": 0.33, "growth_for_these_energies": {"favours_the_defect": "most", "chemical_potentials_from_elements_at_0_K_eV": {"H": -0.71}, "in_equilibrium_with": ["H₂ gas at 1000 K and 1 bar"]}}, "ground_state": {"method": "r²SCAN", "program": "our DFT code", "energy_above_hull_meV_per_atom": 10, "magnetic_order": "none"}, "notes_on_the_results": {"notes": ["Aligned by the mean electrostatic potential, HSE06's valence-band top lies 0.33 eV below r²SCAN's, and its conduction-band bottom 0.12 eV above r²SCAN's, whose gap is 1.64 eV with the supercell's settings. These values leave out spin–orbit coupling, which narrows the ground state's gap by 0.12 eV. Unless it is said below, a deep level stays put while those edges move, so its depth changes by that edge's shift.", "The level (+1/0) isn't settled: at a charge of 0, the search for a trapped electron found only one that has at most a quarter of its orbital on any one atom, and whose depth this method can't give. It isn't known whether the defect can turn negative.", "At a charge of +1, it has 1 S at 1.35 Å.", "At a charge of −1 it or the atoms near it can rearrange, but the best such structure that was found misses being stable by 0.10 eV where it comes nearest: it has 1 Bi at 1.84 Å and 1 S at 1.92 Å.", "These further numbers aren't settled. A state at a charge of 0 isn't counted, since a carrier might trap itself more deeply. If it is counted, then by r²SCAN's own states, at +1, 0, −1, −2 and −3, (+1/0) lies 0.62 eV inside the conduction band. At a charge of 0 the search for a trapped electron found one that is bound by 0.05 eV, but only 19% of it lies on its leading atom. The distortion that traps the electron costs 0.36 eV, so that its light would peak at 1.68 eV.", "These numbers aren't settled, and are only for information. With the Fermi level at the valence-band top, the formation energy came out at 1.37 eV or less at a charge of 0. A bound isn't a run's energy, but that of the next charge with a weakly bound carrier added.", "With the Fermi level at the valence-band top, the formation energy is 5.74 eV at a charge of −2 and 7.90 eV at −3. By these runs those charges are never stable, and in a larger cell the defect may not keep them.", "H₂ is taken as no richer than at 1000 K and 1 bar, and all else is at 0 K. Steam and hydrogen's other gaseous compounds are counted only as solids at 0 K, so in a crystal that hydrogen reduces easily the true formation energy is higher. With the Fermi level less than 0.71 eV above the valence-band top its energy is below zero, so it would form until it had pushed the Fermi level back.", "The remaining notes are on the crystal's structure and ground state.", "The ground state's band edges weren't searched for again with spin–orbit coupling, so its gap with that may be too wide.", "Spin–orbit coupling narrows the gap in r²SCAN little, if at all. In our tests on such compounds of Pb, Bi or Po, that gap was typically 20 to 30% narrower than HSE06's, which may itself be too wide."]}, "run_times": {"this_property": ["Our DFT code, r²SCAN single point (40 atoms, 20 k-points): 7 s on 16 vCPUs (AMD EPYC).", "Our DFT code, HSE06 single point with band energies (40 atoms, 10 k-points, bands at 4 k-points): 4.7 min on 32 vCPUs (AMD EPYC).", "Our DFT code, r²SCAN single point with band energies (40 atoms, 40 k-points, bands at 4 k-points): 12 s on 16 vCPUs (AMD EPYC).", "Our DFT code, r²SCAN DFPT Γ-point phonons, permittivity and Born charges with their ground state (40 atoms, 40 k-points, further k-points of its own for the field's response): 10 min on 16 vCPUs (AMD EPYC).", "Our DFT code, r²SCAN DFPT Γ-point phonons with their ground state (40 atoms, 96 k-points): 39 min on 16 vCPUs (AMD EPYC).", "pydefect, finite-size charge corrections, 23 runs: 2 to 4 s each on 4 vCPUs (AMD EPYC), summing to 64 s.", "Its runs, timed or not, include those on the perfect crystal, and any on an element, but not those behind its hull of competing phases."]}}